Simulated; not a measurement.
{"formula": "Sr2ZnO2IBr", "space_group": "I4mm", "property": "band gap", "method": {"name": "HSE06, without phonons or spin–orbit coupling, but for the values that name the coupling", "program": "dft", "known_error": "In our tests on 31 oxides and halides of Zn, Cd, Ga, In, Ge, Sn or Sb, HSE06's gap was nearly always narrower than the measured one, by 0.55 eV on average."}, "notes": ["The change that spin–orbit coupling makes to the gap is from HSE06 made self-consistent with it.", "Coordinates of k are in the reciprocal axes of the conventional cell."], "structure": {"cell": {"a": 4.095, "c": 17.899}, "sites": [["Sr", "2a", 0, 0, 0], ["Sr", "2a", 0, 0, 0.18], ["Zn", "2a", 0, 0, 0.5901], ["O", "4b", 0, 0.5, 0.0883], ["I", "2a", 0, 0, 0.4044], ["Br", "2a", 0, 0, 0.7509]], "relaxed_in": "r²SCAN+rVV10", "starting_structure": "a calculated one from the Open Quantum Materials Database"}, "values": {"band_gap_eV": 3.16, "gap_type": "indirect", "valence_top_at": "zone-boundary point k = (0.5, 0.5, 0)", "conduction_bottom_at": "Γ", "least_direct_gap_eV": 4.37, "least_direct_gap_at": "Γ", "band_gap_with_spin_orbit_eV": 3.15, "least_direct_gap_with_spin_orbit_eV": 4.05}, "ground_state": {"method": "r²SCAN+rVV10", "program": "dft", "energy_above_hull_meV_per_atom": 14, "band_gap_eV": 2.12, "band_gap_with_spin_orbit_eV": 2.12, "magnetic_order": "none"}, "run_times": {"this_property": ["HSE06 single point with band energies, 2 runs (7 atoms): 4 s (25 k-points, bands at 2 k-points) and 9 s (64 k-points, bands at 1 k-point) on 16 vCPUs.", "HSE06+SOC single point with band energies (7 atoms, 25 k-points, bands at 2 k-points): 44 s on 16 vCPUs (Intel Xeon).", "Together these used 15 vCPU-minutes."]}}